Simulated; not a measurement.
{"formula": "C14H9ClN2O2S", "space_group": "P-1", "property": "band gap under pressure", "method": {"name": "r²SCAN+rVV10, from cells of slightly less and more volume with the shape and atoms relaxed, at 0 K", "program": "dft", "known_error": "In our tests of r²SCAN on nine mostly stiff crystals without moments, the gap's dE/d ln V was on average 1.0 eV from the measured one and its dE/dP 7 meV per GPa, though a soft crystal's error per GPa can be many times that."}, "notes": ["Its molecules, chains or layers are only weakly bound to one another, so the modulus, and any slope per GPa, is rough.", "The remaining notes are on the crystal's structure and ground state.", "In a crystal of molecules, the gap in r²SCAN+rVV10 was typically 35 to 45% narrower than by G₀W₀ in our tests."], "structure": {"cell": {"a": 7.372, "b": 7.173, "c": 12.965, "alpha": 104.99, "beta": 91.11, "gamma": 112.71}, "sites": [["C", "2i", -0.0015, 0.2435, 0.3823], ["C", "2i", 0.0321, 0.7724, 0.7271], ["C", "2i", 0.0656, 0.7502, 0.4515], ["C", "2i", 0.0838, 0.7397, 0.259], ["C", "2i", 0.1235, 0.2468, 0.2125], ["C", "2i", 0.1746, 0.7621, 0.3593], ["C", "2i", 0.1928, 0.7556, 0.1733], ["C", "2i", 0.1879, 0.2745, 0.4278], ["C", "2i", 0.3093, 0.2808, 0.261], ["C", "2i", 0.3454, 0.2926, 0.3683], ["C", "2i", 0.376, 0.7999, 0.3703], ["C", "2i", 0.3933, 0.7868, 0.1811], ["C", "2i", 0.4798, 0.8104, 0.283], ["C", "2i", 0.4871, 0.215, 0.9102], ["H", "2i", 0.0715, 0.2894, 0.7545], ["H", "2i", 0.1028, 0.2386, 0.1282], ["H", "2i", 0.1758, 0.7956, 0.7634], ["H", "2i", 0.3487, 0.2229, 0.8858], ["H", "2i", 0.3654, 0.1634, 0.7072], ["H", "2i", 0.4317, 0.6491, 0.0207], ["H", "2i", 0.4488, 0.8199, 0.4482], ["H", "2i", 0.4896, 0.3133, 0.4024], ["H", "2i", 0.4528, 0.0753, 0.9377], ["O", "2i", 0.0947, 0.3472, 0.9413], ["O", "2i", 0.1851, 0.817, 0.0071], ["N", "2i", 0.0877, 0.74, 0.0726], ["N", "2i", 0.1398, 0.7683, 0.5473], ["S", "2i", 0.1844, 0.2869, 0.5621], ["Cl", "2i", 0.5035, 0.3132, 0.1843]], "relaxed_in": "r²SCAN+rVV10", "starting_structure": "a measured one from the Crystallography Open Database"}, "values": {"gap_slope_with_pressure_meV_per_GPa": -104, "gap_slope_with_log_volume_eV": 1.31, "least_direct_gap_slope_with_log_volume_eV": 1.29, "hydrostatic_bulk_modulus_GPa": 12.6}, "ground_state": {"method": "r²SCAN+rVV10", "program": "dft", "energy_above_hull_meV_per_atom": 365, "band_gap_eV": 2.24, "magnetic_order": "none"}, "notes_on_the_results": {"notes": ["With 2% less and more volume (steps of 0.02 in ln V), and the shape and atoms relaxed, the pressure changes by +0.27 and −0.23 GPa, which is a bulk modulus of 12.6 GPa. Each 1% of volume changes a by 0.26%, b by 0.49% and c by 0.23%, and the angles too.", "The r²SCAN+rVV10 gap changes by −27 meV when squeezed and by +26 meV when stretched, so dE/d ln V is 1.31 eV and dE/dP is −103.7 meV per GPa.", "The least direct gap changes by −26 meV when squeezed and by +26 meV when stretched, so its dE/d ln V is 1.29 eV and its dE/dP is −102.6 meV per GPa.", "The remaining notes are on the crystal's structure and ground state.", "Its volume ends 7% smaller than in the measured structure from which it began. The calculation leaves out thermal and zero-point expansion."]}, "run_times": {"this_property": ["r²SCAN+rVV10 relaxation in a fixed cell, 11 runs (58 atoms, 80 k-points): from 33 s (5 steps) to 5.4 min (10 steps) on 16 vCPUs, summing to 24 min.", "r²SCAN+rVV10 single point with band energies, 3 runs (58 atoms, 18 k-points, bands at 24 k-points): 7 to 19 s each on 16 vCPUs, summing to 40 s.", "Together these used 6.5 vCPU-hours."]}}